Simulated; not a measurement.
{"formula": "BaPdAuBi2", "space_group": "P2_1/m", "property": "Bader charges", "method": {"name": "r²SCAN+rVV10, with Bader's analysis of the density", "program": "our DFT code", "known_error": "In our tests on over 100 crystals, our DFT code's and VASP's mean charges of an element differed by 0.01 e in the median, and by about 0.3 e at most, in perchlorates, where our DFT code's match a calculation with all the electrons."}, "notes": ["A Bader charge is not an oxidation state: in a salt it's usually smaller, and in an alloy it also counts how the atoms share the space.", "Our own script averages the atoms' charges, and gives any maximum of the density on a bond between two like atoms of a non-metal or metalloid to those atoms.", "Electrons between the atoms, as in an electride, count as an atom's unless the density has a maximum there.", "The values leave out spin–orbit coupling."], "values": {"mean_charges_e": {"Ba": 1.31, "Pd": -0.69, "Au": -0.65, "Bi": 0.02}, "mean_basin_volumes_Å3": {"Ba": 27.4, "Pd": 23.9, "Au": 26.2, "Bi": 28.8}}, "structure": {"cell": {"a": 4.983, "b": 4.924, "c": 11.017, "beta": 91.25}, "sites": [["Ba", "2e", 0.2381, 0.25, 0.244], ["Pd", "2e", 0.253, 0.25, 0.6186], ["Au", "2e", 0.8035, 0.25, 1.0006], ["Bi", "2e", 0.2945, 0.25, 0.8659], ["Bi", "2e", 0.7484, 0.25, 0.5004]], "relaxed_in": "r²SCAN+rVV10", "starting_structure": "a calculated one from the Open Quantum Materials Database"}, "ground_state": {"method": "r²SCAN+rVV10", "program": "our DFT code", "energy_above_hull_meV_per_atom": 25, "magnetic_order": "none"}, "run_times": {"this_property": ["Our DFT code, r²SCAN+rVV10 single point with Bader charges (10 atoms, 360 k-points): 19 s on 16 vCPUs (AMD EPYC)."]}}